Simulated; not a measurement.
{"formula": "ZrAuZnGa", "space_group": "Pmmm", "property": "electric field gradients and quadrupole couplings", "method": {"name": "r²SCAN", "program": "dft", "known_error": "These runs use's own PAW data, which differ from the ground state's."}, "notes": ["The gradients are for atoms at rest. Vzz is the tensor's principal value of largest size. A coupling is the size of eQVzz/h, for the isotope's tabulated quadrupole moment Q (Stone, IAEA, INDC(NDS)-0833, 2021).", "Spin–orbit coupling is left out, which can move the gradients at and beside Au. In our tests it moved some heavy elements' by next to nothing, and Bi's in Bi₂Se₃ by over half."], "caution": "Some of these results are doubtful; see the notes after them.", "values": {"sites": {"Zr": {"Vzz_1e21_V_per_m2": -1.32, "asymmetry": 0.86, "isotope": "91Zr", "quadrupole_coupling_size_MHz": 5.63, "highest_NQR_line_MHz": 1.52}, "Au": {"Vzz_1e21_V_per_m2": 12.8, "asymmetry": 0.44, "Vzz_axis": "along b", "isotope": "197Au", "quadrupole_coupling_size_MHz": 169, "highest_NQR_line_MHz": 87.2}, "Zn": {"Vzz_1e21_V_per_m2": 3.39, "asymmetry": 0.14, "isotope": "67Zn", "quadrupole_coupling_size_MHz": 10.0, "highest_NQR_line_MHz": 2.99}, "Ga": {"Vzz_1e21_V_per_m2": 9.93, "asymmetry": 0.42, "isotope": "69Ga", "quadrupole_coupling_size_MHz": 41.1, "highest_NQR_line_MHz": 21.1}}}, "structure": {"cell": {"a": 4.047, "b": 4.027, "c": 4.242}, "sites": [["Zr", "1a", 0, 0, 0], ["Au", "1d", 0.5, 0, 0.5], ["Zn", "1g", 0, 0.5, 0.5], ["Ga", "1f", 0.5, 0.5, 0]], "relaxed_in": "r²SCAN", "starting_structure": "a calculated one from the Alexandria database"}, "ground_state": {"method": "r²SCAN", "program": "dft", "energy_above_hull_meV_per_atom": 66, "magnetic_order": "none"}, "notes_on_the_results": {"notes": ["By Löwdin's projections in the DFT code, Au's d orbitals hold 9.58 electrons, and dxy + dx²−y² − (dxz + dyz)/2 − dz² is −0.08, with z along the axis of Vzz. These counts move charge from anions to cations, so they compare only between sites with like neighbours, and to about 0.03 electron. A positive imbalance makes Vzz more positive, but uneven p orbitals, which aren't counted, often outweigh it.", "The gradient at Au is less sure than the known error says. Those of linear gold(I) were 11 to 38% too small, and those of square-planar gold(III) up to 1.9 mm/s off, most of all where the measured one is near zero.", "At Zr, Zn and Ga, a coarser mesh of k-points may change the gradient by up to a quarter, or by 0.04 × 10²¹ V/m² where it is small.", "Where the asymmetry is near 1, Vzz's sign and axis say little."]}, "run_times": {"this_property": ["r²SCAN single point with electric field gradients (4 atoms, 13,832 k-points): 3.5 min on 4 vCPUs (Intel Xeon).", "r²SCAN single point with electric field gradients on a coarser k-mesh as a check (4 atoms, 5,760 k-points): 76 s on 4 vCPUs (Intel Xeon).", "r²SCAN single point (4 atoms, 3,042 k-points): 78 s on 4 vCPUs (Intel Xeon).", "Together these used 24 vCPU-minutes."]}}